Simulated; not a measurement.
{"formula": "SrMoSbO6", "space_group": "P-31c", "property": "refractive index and optical absorption", "method": {"name": "r²SCAN+U by independent particles, moved to HSE06's gap, without excitons, local fields, phonons or spin–orbit coupling", "program": "dft", "known_error": "We have no test on magnets, and in our tests on 54 other crystals with direct gaps over 1.2 eV, it missed the refractive index measured below the gap by 3% on average."}, "notes": ["Those differ slightly, which adds to the error of any difference between the runs, and can by itself fail a check.", "In a magnet one shift for all transitions is crude, and those within an ion's own shell, which colour many such crystals, are missing. If p, d or f levels of Sb form a band edge, spin–orbit coupling mixes them, which can brighten a weak or forbidden transition, though not one that parity forbids, and can shrink the spread between polarisations.", "Spin–orbit coupling, which is left out, may change the gap and this spectrum.", "The onsets share the error of HSE06's gap. In our one test on a magnet of a 4d or 5d metal HSE06's gap was about 2 eV wider than the measured one, and in 44 magnetic insulators of 3d metals it missed by 0.7 eV on average.", "The remaining notes are on the crystal's structure and ground state.", "The gap in r²SCAN+U may be too narrow, but a U on Mo or W can also open a gap in a crystal that is really a metal.", "r²SCAN+U can choose the wrong magnetic order, or give one to a crystal that really has none.", "A U can give moments to a compound with one d electron that really has none, as it does the metal SrVO₃, and VO₂, whose ions really pair."], "caution": "Some of these results are doubtful; see the notes after them.", "structure": {"cell": {"a": 5.324, "c": 10.585}, "sites": [["Sr", "2b", 0, 0, 0], ["Mo", "2c", "1/3", "2/3", 0.25], ["Sb", "2d", "2/3", "1/3", 0.25], ["O", "12i", 0.0013, 0.3878, 0.1464]], "relaxed_in": "r²SCAN+U (U = 2.7 eV on Mo)", "starting_structure": "a calculated one from the Alexandria database"}, "values": {"refractive_index_at_long_wavelengths": 2.05, "electronic_permittivity": 4.2, "refractive_index_at_589_nm": 2.2, "refractive_index_at_589_nm_by_polarisation": {"across c": 2.26, "along c": 2.05}, "birefringence_at_long_wavelengths": 0.136, "birefringence_at_589_nm": 0.245, "abbe_number": null, "onset_of_direct_absorption_at_1_per_μm_eV": 2.13, "onset_above_band_gap_eV": 0.22, "onset_of_direct_absorption_at_10_per_μm_eV": 3.38, "direct_absorption_at_589_nm_per_μm": 0.67, "efficiency_of_an_ideal_solar_cell_0.5_μm_thick_by_direct_absorption_percent": 16.7}, "ground_state": {"method": "r²SCAN+U", "program": "dft", "energy_above_hull_meV_per_atom": 89, "magnetic_order": "antiferromagnetic"}, "notes_on_the_results": {"notes": ["Every transition is moved up by 0.34 eV, which makes the least direct gap 1.94 eV, as in HSE06. The band gap in HSE06 is 1.91 eV, and without phonons nothing is absorbed between the two.", "The transition across r²SCAN+U's least direct gap is forbidden or nearly so: its Kane energy 2|p|²/m is under 0.01 eV. The first transition at that point whose mean Kane energy is 1 eV or more lies 3.06 eV higher.", "Some polarisation reaches 1 per μm at 1.96 eV, and each has done so by 2.51 eV. But they don't all reach it at once until 3.84 eV. By axis, it is first reached at 2.00 eV across c and 2.13 eV along c.", "Up to 9 eV, the mean ε₂, smoothed, has peaks of 0.43 at 2.6 eV, 0.91 at 3.4 eV, 4.2 at 5.0 eV and 5.2 at 8.1 eV.", "Light of 589 nm lies above the direct gap, so the index there is the real part of a complex one, which we haven't tested and which can change fast with the wavelength. The mean index rises by 0.0689 from 656 to 486 nm, for an Abbe number of 17.4, which doesn't count, since the crystal absorbs at or near those wavelengths.", "Sunlight (AM1.5G) offers 16.7 mA/cm² above the band gap of 1.91 eV, of which a film 500 nm thick on a mirror, with no reflection at its front, absorbs 11.3. With only the radiative loss of a perfect absorber with that gap, a film's efficiency would be 16.7%.", "The order of its spins splits polarisations that the given structure makes alike, so the spread of the onsets is unsure, and the birefringence may owe something to that order.", "HSE06 can hold up moments and open a false gap in a compound of a 4d or 5d metal that is really a metal, as many ruthenates and molybdates are."]}, "run_times": {"this_property": ["HSE06 single point with band energies (36 atoms, 16 k-points, bands at 4 k-points, spin-polarised): 2.5 min on 16 vCPUs (AMD EPYC).", "PBEsol+U single point, 2 runs (36 atoms, 4 k-points, spin-polarised): 11 to 14 s each on 4 vCPUs (AMD EPYC).", "PBEsol+U search for the lowest filling of the orbitals (36 atoms, 4 k-points, spin-polarised, light settings): 2.0 min on 4 vCPUs (AMD EPYC).", "HSE06 single point with band energies (36 atoms, 16 k-points, bands at 4 k-points, spin-polarised): 5.5 min on 32 vCPUs (AMD EPYC).", "r²SCAN+U single point with independent-particle optics, 2 runs (36 atoms, 96 k-points, spin-polarised): 85 s (1 k-point for the optics, 92 empty bands) and 82 min (150 empty bands) on 16 vCPUs (AMD EPYC).", "Together these used 26 vCPU-hours."]}}